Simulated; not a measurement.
{"material": "amorphous Hf₅₅Si₃₄Al₁₁ oxynitride with 50% N", "nominal_atomic_percent": {"Al": 4.3, "Hf": 21.52, "N": 30.44, "O": 30.44, "Si": 13.3}, "how_its_cells_were_made": "The learned potential PET-MAD-S 1.6 cooled 6 melts of about 100 atoms (starting temperature 4300 to 4500 K) at 94 to 99 K/ps, with its pressure corrected to DFT's, to 45% of their starting temperature, and then to 300 K in a few ps. VASP, in r²SCAN+rVV10 without spin, then relaxed each glass's atoms and volume at 0 K. Springs kept the hot anions from pairing. So fast a quench leaves more disorder than a real glass has, and the composition may really crystallise or unmix.", "cell": "Number 2 of 6. One cell's values scatter about the glass's.", "atoms_in_the_cell": {"Al": 4, "Hf": 21, "N": 30, "O": 31, "Si": 14}, "structure": {"method": "A learned potential's quench, last relaxed in r²SCAN+rVV10 by our DFT code.", "cubic_cell_side_angstrom": 10.6, "positions_angstrom": {"Al": [[2.78, 8.05, 7.21], [1.36, 0.59, 7.74], [10.45, 7.38, 1.81], [3.51, 5.79, 0.51]], "Hf": [[2.78, 8.36, 1.76], [5.22, 7.99, 4.04], [1.23, 1.67, 2.55], [4.26, 2.38, 7.8], [10.31, 3.5, 7.34], [1.64, 9.41, 4.39], [4.88, 8.22, 9.95], [10.53, 7.15, 9.48], [4.04, 0.57, 4.99], [3.54, 3.97, 2.86], [1.79, 3.33, 9.92], [7.29, 6.4, 0.49], [8.43, 7.34, 4.01], [9.81, 3.94, 3.99], [2.1, 2.96, 5.47], [9.91, 1.57, 9.91], [6.04, 3.02, 4.87], [7.1, 4.19, 7.95], [7.44, 1.15, 7.35], [3.76, 0.84, 0.69], [1.61, 6.19, 4.01]], "N": [[2.04, 10.34, 1.42], [8.09, 2.34, 0.57], [7.98, 0.37, 9.36], [10.49, 0.09, 3.68], [1.13, 8.02, 3.09], [10.33, 3.87, 10.27], [5.41, 0.82, 6.96], [0.84, 8.17, 0.42], [9.86, 2.68, 2.25], [5.27, 4.28, 6.83], [0.43, 5.76, 7.89], [8.36, 0.34, 5.58], [10.43, 2.35, 5.52], [7.65, 3.12, 3.5], [2.38, 3.76, 7.54], [3.11, 6.17, 2.42], [0.29, 10.22, 6.42], [4.03, 2.65, 4.78], [3.64, 9.27, 3.55], [9.31, 8.55, 8.51], [8.06, 4.84, 1.56], [2.82, 1.09, 6.74], [0.64, 2.1, 8.48], [6.2, 2.53, 8.87], [0.36, 4.98, 5.45], [7.99, 0.38, 2.7], [1.56, 3.63, 3.45], [4.13, 8.92, 8.14], [9.71, 7.58, 5.88], [6.76, 6.76, 2.83]], "O": [[3.4, 1.86, 9.57], [6.83, 9.36, 7.68], [7.41, 2.85, 6.29], [6.0, 0.93, 4.29], [5.74, 1.07, 0.53], [10.25, 6.0, 3.01], [0.79, 10.46, 9.41], [7.02, 8.38, 10.11], [5.56, 4.46, 3.4], [1.21, 1.92, 0.55], [2.24, 5.42, 9.65], [1.14, 8.25, 7.9], [3.32, 4.04, 0.79], [7.09, 8.97, 4.24], [2.22, 7.81, 5.53], [9.19, 8.53, 2.5], [3.43, 1.96, 2.24], [10.0, 10.49, 0.93], [3.18, 7.47, 10.52], [3.14, 5.06, 5.08], [4.48, 9.45, 0.8], [9.33, 6.84, 0.42], [7.43, 5.49, 9.37], [8.75, 2.64, 8.31], [5.14, 6.68, 5.5], [3.31, 6.3, 7.38], [4.98, 9.29, 5.67], [2.13, 0.91, 4.29], [8.16, 5.34, 4.38], [8.78, 5.08, 7.0], [5.25, 6.28, 0.13]], "Si": [[7.14, 4.96, 3.02], [2.08, 5.34, 8.02], [5.28, 9.72, 7.2], [0.87, 9.84, 0.31], [9.18, 3.75, 0.88], [9.44, 10.15, 2.46], [7.35, 0.02, 4.26], [10.01, 0.67, 5.29], [8.21, 2.04, 2.32], [10.31, 8.73, 7.07], [4.3, 5.49, 6.17], [10.05, 6.01, 6.47], [7.86, 9.28, 9.02], [6.88, 1.62, 10.16]]}}, "density": {"method": "The volume that VASP's r²SCAN+rVV10 gave after the learned potential's quench.", "known_error": "It was 4% from the measured density (root mean square) in 45 oxide glasses and dense films.", "g_per_cm3": 7.2}, "thermal_conductivity": {"method": "Calculated by the harmonic theory of Allen and Feldman, in r²SCAN+rVV10 without spin, by our plane-wave PAW DFT code. That relaxed the cell's atoms again at its volume, to 0.003 eV/Å, and found its force constants by perturbation theory, at 500 eV and Γ. They were interpolated to 4×4×4 wavevectors, with the long-ranged forces of the Born charges. A mode's diffusivity sums its couplings to the others by the heat flux, and we gave that sum's delta function a Gaussian's standard deviation of 1.4 meV, which is four spacings of the lower half of the modes. The modes have Bose–Einstein statistics, and the structure is frozen at every temperature. Anharmonicity, the long free paths of sound waves, any electrons' heat and a film's interfaces are left out.", "known_error": "It usually reads low, and it failed its check on films. For about 55 bulk oxide glasses at room temperature, it gave a median 0.8 of the measured value, and 0.65 to 1.1 for eight in ten. About a quarter of those were measured as diffusivities, which we multiplied by our own heat capacities. For 19 oxide and nitride films the median was 0.8 too, but that range was 0.5 to 1.6, and it predicted the changes between one laboratory's films no better than assuming none. In–Zn and In–Ga–Zn oxides read 0.45 to 0.75, and no oxide of Hf or Zr could be checked. Other temperatures are nearly unchecked, and the cold values can be much lower still, as Si₃N₄'s was at 100 K.", "at_300_k_w_per_m_k": 0.756, "along_x_y_and_z_at_300_k_w_per_m_k": [0.734, 0.787, 0.748], "by_temperature_w_per_m_k": {"100 K": 0.322, "150 K": 0.472, "200 K": 0.593, "250 K": 0.686, "300 K": 0.756, "400 K": 0.849, "500 K": 0.903, "600 K": 0.937}}, "dielectric_response": {"method": "Perturbation theory in r²SCAN+rVV10 by our DFT code, on a shifted 2×2×2 mesh, with the ions' part from the harmonic modes at Γ. One soft mode can dominate that part in a cell.", "known_error": "These weren't themselves checked against measurements. In 356 oxide cells both constants were a median 2% above those of a method in VASP, whose static constant erred by about 25% against measured oxides. That one was 1.6 to 1.8 times too high for five of nine films with much La or Zr, and only 0.4 to 0.6 of the four highest measured constants, those of Nb₂O₅, SrTa₂O₆, LaLuO₃ and a bismuth borate.", "electronic_dielectric_constant": 4.86, "static_dielectric_constant": 16.7, "mean_born_charges_e": {"Al": 3.01, "Hf": 4.67, "N": -2.81, "O": -2.38, "Si": 3.42}}, "run_times": ["r²SCAN+rVV10 relaxation, perturbation theory with a field and Allen–Feldman sums in our DFT code (100 atoms): 677 s on 16 vCPUs (AMD EPYC)."]}